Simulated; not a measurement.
{"formula": "ErPO4", "space_group": "I4_1/amd", "property": "the electronic and static permittivities, Born charges and optical vibrations at Γ", "method": {"name": "the dielectric response, starting from the crystal as relaxed in r²SCAN+D3", "program": "our DFT code", "run_in": "r²SCAN+D3", "as_run": ["Our DFT code calculated the response to a field and the vibrations at Γ by perturbation theory in r²SCAN+D3, for the relaxed crystal."], "by_quantity": ["birefringence: r²SCAN+D3, of the electrons alone, at long wavelengths; in size", "refractive index: r²SCAN+D3, of the electrons alone, at long wavelengths"], "in_general": "Perturbation theory gives the electronic permittivity and, except in most magnets, the Born charges. Where it can't take the ground state's functional, another stands in. Harmonic vibrations give the ions' part. Against measurements, r²SCAN's electronic permittivity was typically 5% off (HSE06's 2%), at worst 31% high or 66% low, and the top frequency 3%. Across 120 crystals, r²SCAN's static permittivity was typically 4% off below 20, and 21% above. Our DFT code gives the electrons' response and force constants. A repeat uses VASP. Our own scripts take slopes where runs give only forces or Berry phases, impose symmetry and sum rules, find the modes, and apply Gonze and Lee's formulas.", "caveats": ["Our PAW files hold the 4f electrons of Er in the core, as those of a trivalent ion, so its 4f moments and levels are left out unless a method treats that shell by name."]}, "notes": ["Our DFT code calculated the response to a field and the vibrations at Γ by perturbation theory in r²SCAN+D3, for the relaxed crystal."], "values": {"electronic_permittivity": 3.12, "static_permittivity": 8.3, "refractive_index": 1.768, "birefringence": 0.094, "lowest_optical_vibration_at_Γ_in_cm⁻¹": 114, "highest_vibration_at_Γ_without_the_longitudinal_shift_in_cm⁻¹": 1073, "highest_vibration_at_Γ_with_the_longitudinal_shift_in_cm⁻¹": 1198}, "structure": {"origin_choice": 2, "cell": {"a": 6.812, "c": 5.962}, "sites": [["Er", "4a", 0, 0.75, 0.125], ["P", "4b", 0, 0.25, 0.375], ["O", "16h", 0, 0.0737, 0.2137]], "relaxed_in": "r²SCAN+D3", "starting_structure": "a measured one from the Crystallography Open Database"}, "notes_on_the_results": {"notes": ["Electronic permittivity ε∞, with the ions held: 3.01 in the plane of a and b and 3.35 along c, with a mean of 3.12. Well below the gap and above the vibrations, the mean gives a refractive index of 1.768, and the birefringence is 0.094, with the higher index for a field along c.", "Born charges in e, as means over directions: Er +3.91, P +3.73 (principal values +3.41, +3.41 and +4.37), O −1.91 (principal values −2.89, −1.79 and −1.05).", "Static permittivity, with the ions free and the cell held: 7.92 in the plane of a and b and 9.13 along c, with a mean of 8.33. Of the 5.20 that the ions add to the mean, 2.42 comes from the vibration at 206 cm⁻¹ (kinetic energy 49% O, 34% Er and 16% P), 1.54 from that at 271 cm⁻¹ (55% O, 35% Er and 10% P) and 0.52 from that at 999 cm⁻¹ (59% O and 41% P). The polar vibrations' mean frequency, weighted by what each adds and taken over inverse squares, is 253 cm⁻¹.", "Optical vibrations at Γ, without the longitudinal shift, run from 114 to 1073 cm⁻¹, and number 33. The lowest one's kinetic energy is 100% O, and the highest one's 61% O and 39% P. With the field that a long polar wave brings, the highest frequency in any direction is 1198 cm⁻¹, and that vibration's kinetic energy is 53% O and 47% P."]}, "run_times": {"this_calculation": ["Our DFT code, r²SCAN+D3 DFPT Γ-point phonons, permittivity and Born charges with their ground state (12 atoms, 4×4×4 k-mesh): 81 s on 16 vCPUs (Intel Xeon)."]}}